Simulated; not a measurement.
{"formula": "NbNi4Al3", "space_group": "R-3m", "property": "electric field gradients and quadrupole couplings", "method": {"name": "r²SCAN", "program": "our DFT code", "known_error": "In our tests on 74 crystals, 83 quadrupole couplings of various elements lay typically 10% from the measured ones, and within 25% four times in five, though small ones can be far off."}, "notes": ["The gradients are for atoms at rest. Vzz is the tensor's principal value of largest size. A coupling is the size of eQVzz/h, for the isotope's tabulated quadrupole moment Q (Stone, IAEA, INDC(NDS)-0833, 2021). A site's number counts its element's sites in the structure's order."], "caution": "Some of these results are doubtful; see the notes after them.", "values": {"sites": {"Nb": {"Vzz_1e21_V_per_m2": -4.45, "asymmetry": 0.0, "isotope": "93Nb", "quadrupole_coupling_size_MHz": 34.4, "highest_NQR_line_MHz": 5.74}, "Ni1": {"Vzz_1e21_V_per_m2": 0.46, "asymmetry": 0.0, "isotope": "61Ni", "quadrupole_coupling_size_MHz": 1.79, "highest_NQR_line_MHz": 0.897}, "Ni2": {"Vzz_1e21_V_per_m2": 0.94, "asymmetry": 0.0, "isotope": "61Ni", "quadrupole_coupling_size_MHz": 3.67, "highest_NQR_line_MHz": 1.84}, "Al1": {"Vzz_1e21_V_per_m2": 0.03}, "Al2": {"Vzz_1e21_V_per_m2": 0.65, "asymmetry": 0.0, "Vzz_axis": "along c (towards a neighbouring Ni)", "isotope": "27Al", "quadrupole_coupling_size_MHz": 2.29, "highest_NQR_line_MHz": 0.686}}}, "structure": {"cell": {"a": 4.108, "c": 20.565}, "sites": [["Nb", "3a", 0, 0, 0], ["Ni", "6c", 0, 0, 0.1252], ["Ni", "6c", 0, 0, 0.38], ["Al", "3b", 0, 0, 0.5], ["Al", "6c", 0, 0, 0.2483]], "relaxed_in": "r²SCAN", "starting_structure": "a calculated one from the Alexandria database"}, "ground_state": {"method": "r²SCAN", "program": "our DFT code", "energy_above_hull_meV_per_atom": 54, "magnetic_order": "none"}, "notes_on_the_results": {"notes": ["By Löwdin's projections, Al1's p orbital along the axis of Vzz holds 0.79 electrons, and the two across it 0.81 each on average; Al2's p orbital along the axis of Vzz holds 0.87 electrons, and the two across it 0.87 each on average. These counts move charge from anions to cations, so they compare only between sites with like neighbours, and to about 0.03 electron. In our tests an imbalance of under 0.2 electron followed the gradient poorly.", "The gradient at Ni1 and Ni2 is less sure than the known error says. In our repeats of gradients over 0.3 × 10²¹ V/m² that passed our other checks, our DFT code's and VASP's sizes differed by over a quarter at 17 of 48 sites of Ni and 12 of 44 of Ir, against 4% of all others.", "At Nb, Ni1 and Ni2, a coarser mesh of k-points may change the gradient by up to a quarter, or by 0.04 × 10²¹ V/m² where it is small.", "At Al1 the asymmetry comes out as 0.00, with Vzz along c (towards a neighbouring Ni), and 27Al's coupling and highest NQR line as 0.104 and 0.031 MHz. Only Vzz is given as a value, and it shows only that the gradient is near zero, since in a metal so small a one may be mostly the k-mesh's noise."]}, "run_times": {"this_property": ["Our DFT code, r²SCAN single point with electric field gradients (8 atoms, 4,000 k-points): 15 s on 16 vCPUs (Intel Xeon).", "Our DFT code, r²SCAN single point with electric field gradients (8 atoms, 2,048 k-points): 58 s on 4 vCPUs (Intel Xeon).", "Our DFT code, r²SCAN single point (8 atoms, 864 k-points): 42 s on 4 vCPUs (Intel Xeon).", "Together these used 11 vCPU-minutes."]}}